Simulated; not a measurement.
{"formula": "MnNbVO6", "space_group": "Pca2_1", "property": "orbital make-up of the electronic states", "method": {"name": "r²SCAN+U (U = 1.7 eV on Mn and 1 eV on V), with Löwdin's projections of the states", "program": "our DFT code", "known_error": "In our tests on eleven compounds of Cr to Ni, VASP's U, which acts on other orbitals than our DFT code's, gave the d states 1 to 9 points more of the valence edge, in one made the lowest empty state another band's, and moved the d states' centre up by up to 0.4 eV and the anion's p down by up to 0.6 in the five where those were compared, while another choice of orbitals often changes a share by 10 to 60% of itself."}, "notes": ["Our DFT code projects the states on free atoms' orbitals, made orthogonal by Löwdin's method, and our own script averages over energy, so counts and shares are approximate.", "A shell's centre is the mean energy of the middle 80% of its filled states, over all its element's atoms, and its marks are the means around their 10% and 90% points. Its count includes its share of the bonds, so a formally empty shell has one too.", "What a shell has below the lowest energy that is counted, as in the 2s bands of N, O and F, is left out, so its count can be short.", "Energies are from the valence-band top, and states are counted down to −12 eV. A shell may have gaps between its marks, so its centre is a mean and needn't be a level. Weight in a distant band can pull a mark far out, and the centre too.", "The U lowers the filled states of the shell that it acts on and raises the empty ones, so these figures depend on its size.", "The shares of the highest filled and the lowest empty state are means over any states that are degenerate with them. Those within 0.3 eV can differ, since a flatter band nearby can outweigh that state.", "The rest of the states lies in shells that aren't named, such as most elements' outer s, or in no orbital, as between the atoms. Most metals' empty p shells aren't projected on, so their neighbours' counts and shares take in part of that weight.", "The remaining notes are on the crystal's structure and ground state.", "In our tests on oxides of divalent Mn or Ni, the gap in r²SCAN with a U was mostly too narrow, by up to 1.8 eV.", "r²SCAN+U can choose the wrong magnetic order, or give one to a crystal that really has none."], "caution": "The crystal's structure or ground state is in some doubt; see the notes after the results.", "structure": {"cell": {"a": 5.678, "b": 14.094, "c": 4.964}, "sites": [["Mn", "4a", 0.0657, 0.2371, 0], ["Nb", "4a", 0.0604, 0.592, 0.0067], ["V", "4a", 0.0702, 0.9177, 0.9932], ["O", "4a", 0.1075, 0.9958, 0.6443], ["O", "4a", 0.1234, 0.1581, 0.355], ["O", "4a", 0.1282, 0.5057, 0.3312], ["O", "4a", 0.1393, 0.3242, 0.6607], ["O", "4a", 0.1497, 0.6569, 0.6841], ["O", "4a", 0.1559, 0.855, 0.2842]], "relaxed_in": "r²SCAN+U (U = 1.7 eV on Mn and 1 eV on V)", "starting_structure": "a calculated one from the Open Quantum Materials Database"}, "values": {"filled_shells": {"Mn 3d": {"electrons_per_atom": 5.1, "centre_eV": -2.45, "lower_mark_eV": -5.2, "upper_mark_eV": -0.4}, "Nb 4d": {"electrons_per_atom": 2.5, "centre_eV": -4.91, "lower_mark_eV": -6.3, "upper_mark_eV": -2.4}, "V 3d": {"electrons_per_atom": 2.8, "centre_eV": -4.38, "lower_mark_eV": -6.0, "upper_mark_eV": -1.7}, "O 2p": {"electrons_per_atom": 4.9, "centre_eV": -3.71, "lower_mark_eV": -5.9, "upper_mark_eV": -1.7}}, "shares_within_0.3_eV_of_the_valence_band_top_percent": {"Mn 3d": 47, "O 2p": 39, "V 3d": 7, "Nb 4d": 4, "the rest": 3}, "shares_within_0.3_eV_of_the_conduction_band_bottom_percent": {"V 3d": 73, "O 2p": 21, "Mn 3d": 2, "the rest": 4}, "shares_of_the_highest_filled_state_percent": {"O 2p": 44, "Mn 3d": 43, "V 3d": 7, "Nb 4d": 4, "the rest": 3}, "shares_of_the_lowest_empty_state_percent": {"V 3d": 78, "O 2p": 18, "Mn 3d": 1, "the rest": 3}, "other_spins_edge_below_the_valence_band_top_eV": 1.34, "other_spins_edge_above_the_conduction_band_bottom_eV": 0.34, "top_and_bottom_have_opposite_spins": false}, "ground_state": {"method": "r²SCAN+U", "program": "our DFT code", "energy_above_hull_meV_per_atom": 11, "magnetic_order": "ferromagnetic", "kind_of_order_is_decided_in_this_method": false}, "notes_on_the_results": {"notes": ["The remaining notes are on the crystal's structure and ground state.", "The magnetic order is undecided, since the lowest states are too close to rank with confidence."]}, "run_times": {"this_property": ["Our DFT code, r²SCAN+U single point with density of states (36 atoms, 75 k-points, 440-point k-mesh for the density of states, spin-polarised): 4.7 min on 16 vCPUs (AMD EPYC)."]}}